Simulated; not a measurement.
{"formula": "ScTiTe4", "space_group": "P2/m", "property": "one free layer's structure and bands, and the energy to peel it off the crystal", "method": {"name": "r²SCAN+rVV10", "program": "dft", "known_error": "In our tests its exfoliation energies lay within the wide scatter of measurements for three crystals and 35% under the one measurement for a fourth, and of gapless layers only graphene has been compared, whose work function it put 0.3 eV too low."}, "notes": ["Energies are for each Å² that the layer has in the crystal.", "The layer's values leave out spin–orbit coupling.", "The shortest contact between the crystal's layers is Te–Te.", "The layer was relaxed with about 14 Å of vacuum between its images, keeping its symmetry, and wasn't tested for distortions or unstable vibrations. Its cell is converged to about 0.3% by its stress, with any steps made between relaxations in fixed cells.", "The space group and the ground state are the bulk crystal's, as are the sizes of the errors in the later notes, though their warnings about the method hold for the layer too."], "structure": {"free_layer": {"layer_group_in_its_standard_setting": "p2/m11", "cell": {"a": 3.798, "b": 6.675, "gamma": 90.0}, "columns": ["element", "x", "y", "height_Å"], "atoms": [["Sc", 0.0, 0.0, 0.0], ["Ti", 0.5, 0.5, 0.0], ["Te", 0.5, 0.8178, -1.796], ["Te", 0.0, 0.3435, -1.745], ["Te", 0.0, 0.6565, 1.745], ["Te", 0.5, 0.1822, 1.796]], "relaxed_in": "r²SCAN+rVV10"}, "bulk_crystal": {"cell": {"a": 6.55, "b": 3.873, "c": 6.793, "beta": 90.14}, "sites": [["Sc", "1a", 0, 0, 0], ["Ti", "1f", 0, 0.5, 0.5], ["Te", "2m", 0.257, 0, 0.3441], ["Te", "2n", 0.2646, 0.5, 0.8199]], "relaxed_in": "r²SCAN+rVV10", "starting_structure": "a calculated one from the Alexandria database"}}, "values": {"exfoliation_energy_meV_per_Å2": 23.3, "exfoliation_energy_meV_per_atom": 102, "layer_band_gap_eV": 0.0, "layer_states_at_fermi_level_per_eV_per_atom": 0.26, "layer_work_function_eV": 5.63, "layer_magnetic_order": "none", "layer_thickness_between_outermost_nuclei_Å": 3.59, "layer_strain_when_freed_percent": {"least": -1.9, "greatest": -1.7}, "layer_spacing_in_the_crystal_Å": 6.55, "shortest_contact_between_layers_Å": 3.82}, "ground_state": {"method": "r²SCAN+rVV10", "program": "dft", "energy_above_hull_meV_per_atom": 53, "magnetic_order": "none"}, "run_times": {"this_property": ["r²SCAN+rVV10 single point, 11 runs (6 atoms): from 12 s to 25 s (both of those: 1,120 k-points) on 16 vCPUs (AMD EPYC), summing to 3.3 min.", "r²SCAN+rVV10 single point, 2 runs (6 atoms, cell with vacuum): 19 s (135 k-points) and 25 s (112 k-points) on 4 vCPUs (AMD EPYC).", "r²SCAN+rVV10 relaxation in a fixed cell, 4 runs (6 atoms, 112 k-points, cell with vacuum): from 8 s to 13 s (both of those: 4 steps) on 16 vCPUs (AMD EPYC), summing to 46 s.", "r²SCAN+rVV10 single point with band energies (6 atoms, 135 k-points, bands at 162 k-points, cell with vacuum): 15 s on 16 vCPUs (AMD EPYC).", "Together these used 73 vCPU-minutes."]}}